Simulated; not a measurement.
{"material": "amorphous Sb₃₀Si₁₅Se₅₅", "family": "infrared chalcogenide glasses", "design": {"base": "Se", "second": "Si", "second_percent": 15, "third": "Sb", "third_percent": 30, "fourth": null, "fourth_percent": 0}, "nominal_atomic_percent": {"Sb": 30.0, "Se": 55.0, "Si": 15.0}, "method": "One cell of this glass, which learned potentials quenched from the melt and DFT then relaxed. One cell's values scatter about the glass's. The melts were cooled under a load, which was chosen to bring six trial glasses near their measured densities. So fast a quench leaves more disorder than a real glass has, and the composition may really crystallise or unmix. VASP then calculated the cells in r²SCAN+rVV10 at one k-point, without spin. A cell counts as relaxed if no force is over 0.15 eV/Å. A learned potential proposes how the ions follow a strain or a field, and directions in which it slides are pinned. That can leave one cell's modulus a fifth too high. The moduli are Voigt's averages, an upper bound. Neighbours are counted within 0.4 Å of the sum of their covalent radii but not across four-membered rings, and their means are over the atoms. The mean bond length averages each kind of bond's median. The formation energy is from the elements' crystals and molecules, whose runs had their own cutoff and k-meshes, with no correction. The electrons' responses are plain r²SCAN's. The spectrum is of independent electrons on a finer mesh, with the empty bands raised by HSE06's shift. Tauc's line is fitted where α is 100,000 to 400,000 per cm. The index is at 1550 nm, from that spectrum alone. The index leaves out the defects' absorption, below the Tauc gap or under 0.25 eV in r²SCAN. A nearly gapless cell's index can be a fifth from the others'.", "check_against_measurements": {"summary": "Against measurements on chalcogenide films and glasses, this method's mean error, and its root-mean-square error in a change, were: density 3% low and 4% (32 cases, and 1 with no value); Young's modulus 14% low and 20% (32 cases); index 7% high and 11% (18 cases); dielectric constant κ 4% high and 24% (8 cases, and 2 with no value); Tauc gap 22% low and 29% (27 cases). Over amorphous materials of all sorts, they were 1% high and 2% for 50 bond lengths, and 1% high and 13% for 53 coordination numbers. Between like materials the Tauc gap did no better than predicting no change. There were too few cases to judge dielectric constant κ. No formation energy or thermal conductivity was compared.", "properties": {"density": {"bar": "met", "least_change_taken_as_resolved": "10%"}, "Young's modulus": {"bar": "missed, with an error in a change of 20%, against a bar of 13% and 44% for predicting no change", "least_change_taken_as_resolved": "22%"}, "refractive index": {"bar": "missed, with an error in a change of 11%, against a bar of 3.5% and 22% for predicting no change", "least_change_taken_as_resolved": "13%"}, "mean bond length": {"bar": "missed, with an error in a change of 2.7% among films, against a bar of 2% and 22% for predicting no change", "least_change_taken_as_resolved": "4%"}, "mean coordination number": {"bar": "missed, with an error in a change of 13% (15% among films), against a bar of 10% and 69% for predicting no change", "least_change_taken_as_resolved": "17%"}}, "failed": {"Tauc gap, between like materials": "an error in a change of 29%, against a bar of 9% and 24% for predicting no change"}}, "atoms_in_the_cell": {"Sb": 30, "Se": 55, "Si": 15}, "density_g_per_cm3": 4.514, "youngs_modulus_gpa": 19.675, "mean_coordination": 2.62, "mean_bond_length_angstrom": 2.517, "formation_energy_ev_per_atom": -0.243, "static_dielectric_constant": 14.694, "refractive_index": 2.9, "tauc_gap_ev": 1.505, "bulk_modulus_gpa": 14.716, "shear_modulus_gpa": 7.702, "electronic_dielectric_constant": 8.515, "hse06_gap_between_levels_at_gamma_ev": 1.656, "failures": [], "structure_from_the_learned_potential": {"cubic_cell_side_angstrom": 14.55, "positions_angstrom": {"Sb": [[5.589, 12.218, 12.004], [2.506, 13.119, 0.761], [5.354, 13.625, 0.056], [3.111, 10.83, 12.631], [1.996, 9.514, 10.314], [7.64, 5.721, 10.277], [1.321, 5.679, 10.972], [9.439, 0.261, 5.337], [9.624, 8.33, 3.487], [13.113, 9.586, 12.685], [1.851, 2.504, 1.732], [4.093, 3.318, 12.259], [13.212, 1.16, 13.956], [5.718, 8.33, 4.301], [5.427, 8.772, 9.413], [7.793, 14.366, 3.034], [11.246, 3.323, 7.212], [7.422, 3.116, 14.248], [3.461, 12.177, 5.322], [14.132, 11.107, 10.493], [12.609, 10.238, 2.039], [11.453, 6.755, 12.712], [13.693, 5.657, 14.079], [2.986, 1.646, 4.311], [7.329, 3.969, 2.512], [6.15, 11.207, 4.602], [9.453, 0.15, 10.993], [12.392, 3.493, 0.919], [11.028, 14.071, 0.491], [0.253, 0.211, 1.614]], "Se": [[0.941, 0.472, 5.437], [4.075, 7.953, 0.417], [3.359, 3.786, 8.372], [10.484, 5.93, 3.041], [13.358, 12.167, 7.278], [7.97, 2.291, 10.746], [4.603, 14.171, 6.687], [12.827, 9.104, 9.352], [7.954, 8.148, 9.486], [13.571, 7.972, 2.902], [11.492, 1.785, 10.859], [5.26, 11.141, 1.412], [0.851, 9.254, 6.029], [0.63, 6.467, 8.554], [12.399, 2.076, 5.206], [8.734, 7.434, 5.767], [8.152, 14.244, 7.607], [6.212, 1.832, 3.407], [9.987, 12.247, 5.182], [4.273, 7.61, 7.328], [1.544, 14.464, 8.969], [11.748, 9.35, 5.911], [4.619, 14.258, 10.481], [9.075, 3.674, 5.75], [13.821, 11.867, 3.708], [10.867, 11.167, 12.552], [6.637, 4.749, 8.092], [7.028, 10.673, 7.034], [6.482, 5.53, 13.68], [14.293, 10.758, 0.15], [13.584, 4.609, 11.651], [2.251, 10.135, 2.751], [1.103, 7.887, 12.303], [7.27, 8.025, 2.124], [10.04, 4.368, 13.231], [2.325, 6.757, 3.657], [1.029, 4.27, 5.505], [9.979, 11.29, 8.883], [8.953, 0.018, 13.539], [5.015, 1.935, 14.258], [9.043, 11.228, 1.336], [10.16, 5.136, 9.657], [2.79, 4.877, 13.854], [1.558, 12.972, 12.477], [10.511, 8.124, 0.287], [11.988, 5.712, 6.521], [3.311, 11.207, 8.219], [3.761, 13.9, 3.176], [14.294, 2.795, 8.366], [1.832, 1.944, 12.122], [10.001, 1.133, 2.306], [4.569, 6.562, 10.668], [14.383, 3.848, 2.601], [7.449, 9.524, 13.273], [4.87, 4.924, 2.502]], "Si": [[11.863, 10.525, 7.887], [3.679, 8.343, 2.668], [1.238, 4.451, 7.772], [9.611, 10.027, 13.984], [9.938, 3.436, 11.148], [0.988, 8.579, 3.857], [2.371, 0.04, 11.067], [14.43, 2.36, 6.082], [4.632, 5.692, 8.536], [3.513, 13.379, 8.476], [13.63, 10.644, 5.611], [7.132, 10.054, 0.927], [8.777, 12.128, 7.105], [10.086, 5.652, 5.281], [4.619, 5.734, 0.399]]}}, "structure_relaxed_by_dft": {"cubic_cell_side_angstrom": 14.576, "positions_angstrom": {"Sb": [[6.006, 12.228, 11.968], [2.428, 12.936, 0.438], [5.377, 13.449, 0.038], [4.224, 9.928, 12.018], [1.952, 9.514, 10.179], [7.413, 5.743, 10.123], [1.297, 5.661, 10.946], [9.451, 0.228, 5.14], [9.593, 8.305, 3.285], [13.139, 9.723, 12.748], [1.875, 2.38, 1.643], [4.331, 3.309, 12.391], [13.312, 1.143, 13.957], [5.443, 7.956, 4.793], [5.525, 8.947, 9.597], [7.724, 0.051, 2.819], [11.344, 3.373, 7.217], [7.502, 3.158, 0.055], [3.43, 12.194, 5.386], [14.262, 11.269, 10.617], [12.65, 10.438, 1.989], [11.611, 6.692, 12.684], [13.786, 5.617, 14.207], [3.052, 1.533, 4.233], [7.144, 4.17, 2.813], [6.016, 10.868, 4.823], [9.292, 0.299, 11.001], [12.482, 3.419, 0.974], [10.988, 14.269, 0.545], [0.315, 0.037, 1.538]], "Se": [[0.967, 0.369, 5.352], [4.069, 7.983, 0.645], [3.415, 3.807, 8.333], [10.417, 5.855, 2.874], [13.483, 12.23, 7.327], [7.812, 2.471, 11.016], [4.595, 14.166, 6.744], [12.832, 9.291, 9.518], [8.016, 8.239, 10.109], [13.358, 8.138, 2.962], [11.346, 1.899, 10.927], [5.208, 11.098, 1.35], [0.721, 9.197, 6.067], [0.52, 6.354, 8.549], [12.427, 1.893, 5.345], [8.832, 7.438, 5.648], [8.121, 14.376, 7.364], [6.306, 1.962, 3.867], [10.0, 12.248, 5.101], [3.577, 7.407, 6.709], [1.599, 14.41, 9.143], [11.676, 9.475, 6.034], [4.719, 14.26, 10.538], [9.162, 3.679, 5.743], [13.847, 11.952, 3.775], [11.061, 11.459, 12.761], [6.64, 5.312, 7.645], [7.139, 10.703, 7.182], [6.532, 5.505, 13.827], [14.504, 10.65, 0.199], [13.574, 4.629, 11.769], [2.274, 10.09, 2.892], [1.112, 7.893, 12.218], [7.222, 8.098, 2.135], [10.045, 4.573, 13.262], [1.936, 6.653, 3.461], [1.027, 4.171, 5.515], [10.048, 11.578, 8.91], [8.902, 14.401, 13.549], [5.174, 1.911, 14.422], [9.036, 11.34, 1.435], [9.976, 5.215, 9.609], [2.89, 4.968, 13.778], [1.65, 12.879, 12.454], [10.648, 8.288, 0.22], [12.095, 5.702, 6.334], [3.384, 11.211, 8.259], [3.837, 13.821, 3.191], [14.398, 2.666, 8.397], [2.078, 1.94, 12.298], [9.867, 1.522, 2.107], [4.387, 6.644, 10.279], [14.407, 3.618, 2.692], [7.551, 9.755, 13.285], [4.627, 4.832, 2.53]], "Si": [[11.912, 10.673, 7.975], [3.568, 8.159, 2.908], [1.26, 4.355, 7.774], [9.705, 10.23, 14.079], [9.824, 3.592, 11.196], [0.83, 8.592, 3.865], [2.483, 14.567, 11.232], [14.509, 2.23, 6.107], [4.486, 5.858, 8.101], [3.576, 13.389, 8.593], [13.598, 10.683, 5.651], [7.171, 10.09, 0.976], [8.828, 12.233, 7.047], [10.146, 5.645, 5.161], [4.611, 5.777, 0.461]]}}, "run_times": ["melt and quench on a learned NEP in LAMMPS, and an anneal on PET-MAD-S 1.6, 6 runs (100 atoms): 1,060 to 1,101 s each on 4 vCPUs (AMD EPYC).", "r²SCAN+rVV10 relaxation in VASP, 6 runs (100 atoms): 448 to 1,162 s each on 16 vCPUs (AMD EPYC, Intel Xeon).", "r²SCAN response to a field in VASP, 4 runs (100 atoms): 1,586 to 3,000 s each on 16 vCPUs (AMD EPYC, Intel Xeon).", "r²SCAN+rVV10 force constants in VASP, 4 runs (100 atoms): 415 to 773 s each on 16 vCPUs (AMD EPYC, Intel Xeon).", "r²SCAN+rVV10 elastic constants in VASP, 6 runs (100 atoms): 534 to 988 s each on 16 vCPUs (AMD EPYC, Intel Xeon).", "HSE06 levels in VASP, 4 runs (100 atoms): 116 to 187 s each on 16 vCPUs (AMD EPYC, Intel Xeon).", "r²SCAN optical spectrum in VASP, 4 runs (100 atoms): 555 to 697 s each on 16 vCPUs (AMD EPYC)."]}